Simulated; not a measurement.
{"formula": "K2LiAlBi2", "space_group": "Ibam", "property": "band gap under pressure", "method": {"name": "r²SCAN+rVV10, from cells of slightly less and more volume with the shape and atoms relaxed, at 0 K", "program": "dft", "known_error": "In our tests of r²SCAN on nine mostly stiff crystals without moments, the gap's dE/d ln V was on average 1.0 eV from the measured one and its dE/dP 7 meV per GPa, though a soft crystal's error per GPa can be many times that."}, "notes": ["The remaining notes are on the crystal's structure and ground state.", "The ground state's two gaps alone don't show whether spin–orbit coupling has inverted the bands.", "Without spin–orbit coupling, the gap in r²SCAN+rVV10 of a compound of Pb, Bi or Po can be far wider than the real one, as it is in PbTe and Bi₂Te₃.", "With spin–orbit coupling a gap in r²SCAN+rVV10 is usually too narrow, unless the bands are inverted, so it needn't be nearer the real one than the gap without."], "caution": "Some of these results are doubtful; see the notes after them.", "structure": {"cell": {"a": 6.808, "b": 16.058, "c": 6.85}, "sites": [["K", "8j", 0.2354, 0.1695, 0], ["Li", "4a", 0, 0, 0.25], ["Al", "4b", 0.5, 0, 0.25], ["Bi", "8j", 0.2303, 0.4008, 0]], "relaxed_in": "r²SCAN+rVV10", "starting_structure": "a calculated one, made by putting other elements into a structure from the Materials Project or the Crystallography Open Database and relaxing it with the learned potential PET-OMat"}, "values": {"gap_slope_with_pressure_meV_per_GPa": 142, "gap_slope_with_log_volume_eV": -3.11, "least_direct_gap_slope_with_log_volume_eV": -3.27, "hydrostatic_bulk_modulus_GPa": 21.8}, "ground_state": {"method": "r²SCAN+rVV10", "program": "dft", "energy_above_hull_meV_per_atom": 0, "band_gap_eV": 1.13, "band_gap_with_spin_orbit_eV": 0.6, "magnetic_order": "none"}, "notes_on_the_results": {"notes": ["With 2% less and more volume (steps of 0.02 in ln V), and the shape and atoms relaxed, the pressure changes by +0.46 and −0.41 GPa, which is a bulk modulus of 21.8 GPa. Each 1% of volume changes a by 0.30%, b by 0.39% and c by 0.31%.", "The r²SCAN+rVV10 gap changes by +60 meV when squeezed and by −64 meV when stretched, so dE/d ln V is −3.11 eV and dE/dP is 142.3 meV per GPa.", "The least direct gap changes by +67 meV when squeezed and by −64 meV when stretched, so its dE/d ln V is −3.27 eV and its dE/dP is 149.8 meV per GPa.", "Spin–orbit coupling may invert the bands, and these values, which leave it out, could then be far off."]}, "run_times": {"this_property": ["r²SCAN+rVV10 relaxation in a fixed cell, 6 runs (12 atoms, 120 k-points): from 11 s to 20 s (both of those: 3 steps) on 16 vCPUs, summing to 90 s.", "r²SCAN+rVV10 single point with band energies, 3 runs (12 atoms, 32 k-points, bands at 37 k-points): 7 to 9 s each on 16 vCPUs (Intel Xeon), summing to 23 s.", "Together these used 30 vCPU-minutes."]}}